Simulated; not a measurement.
{"formula": "La5GaGe2", "space_group": "I4/mcm", "property": "relaxed structure and formation energy", "method": {"name": "r²SCAN", "program": "dft", "known_error": "On alloys and other crystals with few anions or none in our tests, it missed measured formation enthalpies by 0.05 eV per atom and volumes by 1.5% on average. Its competing phases and elements may have used any of our builds. Put on one zero, their energies agreed within 0.13 meV per atom in nine of ten, but about one magnetic run in fifty ended in another state."}, "notes": ["A learned potential took the relaxation's first steps, and DFT finished it. No distortion of lower symmetry was looked for, except any that an order of spins or orbitals brings, so the crystal may be unstable against one.", "The states at the Fermi level are averaged over about 0.1 eV.", "A label such as La1 counts that element's sites, in the structure's order.", "The formation energy is relative to double hcp La, α-Ga and diamond Ge.", "Our list of phases has no other structure of this formula, so none was compared."], "values": {"formation_energy_eV_per_atom": -0.719, "energy_above_hull_meV_per_atom": 38, "cohesive_energy_eV_per_atom": 4.5, "band_gap_eV": 0.0, "states_at_fermi_level_per_eV_per_atom": 0.74, "unenhanced_sommerfeld_coefficient_mJ_per_K2_per_mol_of_atoms": 1.75, "density_g_per_cm3": 6.42, "volume_Å3_per_atom": 29.39, "magnetic_order": "antiferromagnetic", "kind_of_order_is_decided_in_this_method": false, "net_moment_μB_per_formula_unit": 0.0, "dimensions_of_bonding": 3, "is_polar": false, "nearest_neighbours_Å": {"Ge–Ge": 2.77, "La–Ge": 3.13, "La–Ga": 3.34}, "neighbours": {"La1": "4 Ge at 3.24 Å, 2 Ga at 3.55 Å and 8 La at 3.65 Å", "La2": "3 Ge (1 at 3.13 and 2 at 3.23 Å), 2 Ga at 3.34 Å and 3 La (1 at 3.38 and 2 at 3.65 Å)", "Ga": "10 La (8 at 3.34 and 2 at 3.55 Å)", "Ge": "1 Ge at 2.77 Å and 8 La (2 at 3.13, 4 at 3.23 and 2 at 3.24 Å)"}, "lowest_mixture_of_other_formulas": [{"formula": "La4Ge3", "space_group": "I-43d", "share_of_atoms": 0.389, "formation_energy_eV_per_atom": -0.974, "structure_is_by_analogy": true}, {"formula": "La5Ga3", "space_group": "P4/ncc", "share_of_atoms": 0.333, "formation_energy_eV_per_atom": -0.557, "structure_is_from": "the Materials Project"}, {"formula": "La7Ge3", "space_group": "P6_3mc", "share_of_atoms": 0.278, "formation_energy_eV_per_atom": -0.696, "structure_is_from": "Alexandria"}], "energy_above_that_mixture_meV_per_atom": 38}, "structure": {"cell": {"a": 8.14, "c": 14.193}, "sites": [["La", "4c", 0, 0, 0], ["La", "16l", 0.1768, 0.6768, 0.1468], ["Ga", "4a", 0, 0, 0.25], ["Ge", "8h", 0.3795, 0.8795, 0]], "relaxed_in": "r²SCAN", "before_relaxation": {"source": "a calculated one from the Alexandria database", "space_group": "I4/mcm", "cell": {"a": 8.118, "c": 14.203}, "sites": [["La", "4c", 0, 0, 0], ["La", "16l", 0.177, 0.677, 0.1466], ["Ga", "4a", 0, 0, 0.25], ["Ge", "8h", 0.3796, 0.8796, 0]]}}, "notes_on_the_results": {"notes": ["The hull is built from a list of measured and predicted phases of these elements, in the same method. Most of those were relaxed by a learned potential and then loosely by DFT, which in a few left the potential's cell as it was. Unlike the crystal, the competing phases and elements weren't searched for opposed orders of spins that no one atom holds, which could lower some of them.", "The relaxed crystal is itself among the listed phases, one from Alexandria.", "The magnetic order is undecided, since the lowest states are too close to rank with confidence. Each spin is spread over several atoms or lies between them. The spin density's absolute value adds up to 1.03 μB per formula unit, and the moments within atomic spheres, without their signs, to 0.30. The state that counts as parallel spins has a net moment of 0.09 μB per formula unit, though part of that state's own spin density is opposed, so that its absolute value adds up to 1.22. DFT often gives a metal weak moments that the real one lacks, so this one's may not be real.", "Another opposed order of its spins, which wasn't relaxed, may lie as low, and would have somewhat different moments and bands."]}, "run_times": {"relaxation_and_ground_state": ["The learned potential PET-MAD, first guess at the structure, which DFT may not use (16 atoms): 13 s on 4 vCPUs (AMD EPYC).", "r²SCAN single point, 4 runs (16 atoms): from 21 s (5×5×5 k-mesh, light settings) to 40 s (3×3×3 k-mesh, spin-polarised) on 4 vCPUs (AMD EPYC), summing to 2.2 min.", "r²SCAN single point, 8 runs (16 atoms, spin-polarised): from 19 s to 77 s (both of those: 5×5×5 k-mesh, light settings) on 16 vCPUs (AMD EPYC), summing to 5.5 min.", "r²SCAN relaxation, 2 runs (16 atoms, 5×5×5 k-mesh): 17 s (4 steps) and 41 s (spin-polarised, 6 steps) on 16 vCPUs (AMD EPYC).", "r²SCAN single point, 9 runs (spin-polarised): from 77 s (16 atoms, 32 k-points, light settings) to 7.3 min (32 atoms, 32 k-points, light settings) on 4 vCPUs (Intel Xeon), summing to 31 min.", "r²SCAN single point, 7 runs (32 atoms, spin-polarised): from 83 s (100 k-points) to 18 min (108 k-points) on 16 vCPUs (Intel Xeon), summing to 49 min.", "r²SCAN single point (16 atoms, 200 k-points, spin-polarised): 1.9 min on 16 vCPUs (Intel Xeon).", "r²SCAN single point with band energies (32 atoms, 100 k-points, bands at 45 k-points, spin-polarised): 2.5 min on 16 vCPUs (Intel Xeon).", "Together these used 18 vCPU-hours."]}}